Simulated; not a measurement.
{"formula": "Nb3TeI7", "space_group": "P3m1", "property": "Seebeck coefficient against doping and temperature", "of": {"carriers": "holes"}, "method": {"name": "Boltzmann equation at a constant relaxation time, on HSE06's bands with spin–orbit coupling, as our own script fitted them to its levels and r²SCAN's", "program": "The DFT code and BoltzTraP2 26.3.1", "known_error": "In our tests on 16 doped crystals with gaps under 1 eV in r²SCAN, it missed 66 measured coefficients by 20 μV/K in the median, and nine in ten by under 70."}, "notes": ["BoltzTraP2 interpolated the bands from 43 k-points that symmetry leaves distinct, and misses further points near the edges by about 1 meV.", "Each mass is that of one parabolic band with as many holes and the same conductivity or Seebeck coefficient. Those are of the holes alone, and count the undoped crystal's own among them.", "The values without an axis are for grains of all orientations side by side.", "While one sign of carrier conducts, the coefficient depends on how the relaxation time changes with energy, and not on its length. The second set of values has scattering in proportion to the density of states, which in doped crystals missed measurements by more, nearly always falling short, and sometimes had the wrong sign.", "Doping only moves the Fermi level in the static crystal's bands, which is crude at 10²¹ per cm³. Phonon drag and polarons are left out, and whether the crystal can be so doped or so heated isn't calculated."], "caution": "Some of these results are doubtful; see the notes after them.", "values": {"net_doping_per_cm3": [1e+18, 1e+19, 1e+20, 1e+21], "seebeck_coefficient_microvolt_per_K": {"300 K": [524, 330, 167, 96], "600 K": [686, 488, 298, 137], "900 K": [297, 543, 355, 169]}, "seebeck_coefficient_with_scattering_by_density_of_states_microvolt_per_K": {"300 K": [440, 245, 66, -35], "600 K": [573, 375, 182, 23], "900 K": [214, 445, 258, 82]}, "seebeck_coefficient_by_axis_microvolt_per_K": {"a": {"300 K": [512, 317, 152, 92], "600 K": [675, 477, 288, 134], "900 K": [490, 544, 352, 169]}, "c": {"300 K": [569, 375, 211, 102], "600 K": [713, 515, 321, 143], "900 K": [28, 541, 362, 168]}}, "conductivity_over_relaxation_time_1e18_per_ohm_m_s": {"300 K": [0.018, 0.17, 1.4, 6.8], "600 K": [0.0077, 0.076, 0.72, 5.0], "900 K": [0.0079, 0.048, 0.46, 3.7]}, "conductivity_over_relaxation_time_by_axis_1e18_per_ohm_m_s": {"a": {"300 K": [0.021, 0.2, 1.5, 6.5], "600 K": [0.0082, 0.081, 0.75, 4.9], "900 K": [0.0069, 0.049, 0.47, 3.7]}, "c": {"300 K": [0.011, 0.11, 1.1, 7.4], "600 K": [0.0068, 0.068, 0.65, 5.1], "900 K": [0.0099, 0.046, 0.44, 3.7]}}, "undoped_seebeck_coefficient_microvolt_per_K": {"600 K": -329, "900 K": -289}, "undoped_seebeck_coefficient_with_scattering_by_density_of_states_microvolt_per_K": {"600 K": -298, "900 K": -301}, "undoped_seebeck_coefficient_by_axis_microvolt_per_K": {"a": {"600 K": 46, "900 K": -9}, "c": {"600 K": -669, "900 K": -500}}, "undoped_conductivity_over_relaxation_time_1e18_per_ohm_m_s": {"600 K": 0.00014, "900 K": 0.0077}, "undoped_conductivity_over_relaxation_time_by_axis_1e18_per_ohm_m_s": {"a": {"600 K": 9.6e-05, "900 K": 0.005}, "c": {"600 K": 0.00021, "900 K": 0.013}}, "undoped_carriers_of_each_sign_per_cm3": {"600 K": 6000000000000000.0, "900 K": 4.8e+17}, "fermi_level_below_the_valence_band_top_eV": {"300 K": [-0.1, -0.03, 0.04, 0.13], "600 K": [-0.29, -0.17, -0.05, 0.09], "900 K": [-0.49, -0.33, -0.15, 0.04]}, "conductivity_mass_in_electron_masses": {"300 K": [1.6, 1.6, 2.0, 4.1], "600 K": [3.7, 3.7, 3.9, 5.7], "900 K": [5.9, 5.9, 6.1, 7.6]}, "seebeck_mass_in_electron_masses": {"300 K": [1.3, 1.3, 1.5, 3.4], "600 K": [2.2, 2.2, 2.3, 2.7], "900 K": [2.4, 2.4, 2.4, 2.4]}, "highest_power_factor_over_relaxation_time_1e10_W_per_m_K2_s": {"300 K": 6.2, "600 K": 9.7, "900 K": 11}, "doping_at_that_power_factor_per_cm3": {"300 K": 1e+21, "600 K": 6e+20, "900 K": 8e+20}, "seebeck_coefficient_at_that_power_factor_microvolt_per_K": {"300 K": 97, "600 K": 167, "900 K": 187}, "with_a_coefficient_of_at_least_100_microvolt_per_K": {"highest_power_factor_over_relaxation_time_1e10_W_per_m_K2_s": {"300 K": 6.2}, "doping_at_that_power_factor_per_cm3": {"300 K": 9e+20}, "seebeck_coefficient_at_that_power_factor_microvolt_per_K": {"300 K": 101}}, "gap_of_these_bands_eV": 1.08}, "structure": {"cell": {"a": 7.67, "c": 6.949}, "sites": [["Nb", "3d", 0.132, 0.868, 0], ["Te", "1a", 0, 0, 0.2971], ["I", "1b", "1/3", "2/3", 0.7865], ["I", "3d", 0.5012, 0.4988, 0.2229], ["I", "3d", 0.8309, 0.1691, 0.7363]], "relaxed_in": "r²SCAN+rVV10", "starting_structure": "a calculated one from the Materials Project"}, "ground_state": {"method": "r²SCAN+rVV10", "program": "dft", "energy_above_hull_meV_per_atom": 0, "magnetic_order": "none"}, "notes_on_the_results": {"notes": ["The bands are r²SCAN's, corrected by a fit to HSE06's own levels at 36 k-points. Near the edges the fit misses a point that is left out of it by about 2 meV, on average.", "The bands have a gap of 1.08 eV, against a gap of 0.57 eV in r²SCAN with spin–orbit coupling.", "Within 0.3 eV of their top, the valence bands have maxima at Γ (one valley) and at Γ (one valley, 0.12 eV lower).", "The undoped crystal's own electrons and holes change the coefficient by 10 μV/K or more up to 10¹⁸ per cm³ at 900 K, and the second set's often at heavier doping and lower temperature too. Those values hang on the gap, and on giving electrons and holes the same relaxation time.", "The undoped values hang on the gap, and the coefficient above all on the assumption that electrons and holes have the same relaxation time. At 600 K they hold only for a perfect crystal, since a real one's defects can outnumber so few carriers. At 600 K the coefficient can be tens of μV/K off, since the sums count no state over 18 kT from the Fermi level. At 300 K the gap is too wide for the sums to give them.", "The highest power factor is sought among the dopings of 10¹⁷ to 10²¹ per cm³ that give the coefficient the carriers' own sign, and leave the Fermi level within 0.5 eV of the gap. At 300 K its coefficient is under 100 μV/K in size, so the carriers' own conduction of heat would leave a poor thermoelectric.", "The remaining notes are on the crystal's structure and ground state.", "At its size, the gap in r²SCAN+rVV10 is typically 20 to 40% too narrow, by our tests, and can be under half the real one."]}, "run_times": {"this_property": ["r²SCAN single point, 2 runs (11 atoms): 13 s (36 k-points) and 23 s (150 k-points) on 4 vCPUs (AMD EPYC).", "r²SCAN single point with band energies (11 atoms, 80 k-points, bands at 51 k-points): 15 s on 16 vCPUs (AMD EPYC).", "r²SCAN single point with band energies (11 atoms, 80 k-points, bands at 10 k-points): 17 s on 4 vCPUs (AMD EPYC).", "r²SCAN+SOC single point with band energies, 4 runs (11 atoms, 80 k-points): from 21 s (bands at 6 k-points) to 64 s (bands at 24 k-points) on 16 vCPUs, summing to 2.5 min.", "Gaussian-process model of a hybrid's correction to the bands, 3 runs: 1 to 2 s each on 4 vCPUs (AMD EPYC), summing to 4 s.", "HSE06+SOC single point with band energies, 4 runs (11 atoms, 18 k-points, light settings): from 3.6 min (bands at 6 k-points) to 4.8 min (bands at 9 k-points) on 32 vCPUs (Intel Xeon), summing to 17 min.", "BoltzTraP2, band interpolation and Boltzmann transport (11 atoms, 16 bands, 43 irreducible k-points): 5 s on 4 vCPUs (AMD EPYC).", "BoltzTraP2, band interpolation and search for valleys (11 atoms, 16 bands, 43 irreducible k-points): 2 s on 4 vCPUs (AMD EPYC).", "Together these used 9.8 vCPU-hours."]}}